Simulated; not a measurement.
{"material": "amorphous Al₈₀Ge₂₀ oxide", "nominal_atomic_percent": {"Al": 30.77, "Ge": 7.69, "O": 61.54}, "how_its_cells_were_made": "The learned potential PET-MAD-S 1.6 cooled 6 melts of about 98 atoms (starting temperature 3000 to 3600 K) at 67 to 79 K/ps, with its pressure corrected to DFT's, to 45% of their starting temperature, and then to 300 K in a few ps. VASP, in r²SCAN+rVV10 without spin, then relaxed each glass's atoms and volume at 0 K. Springs kept the hot anions from pairing. So fast a quench leaves more disorder than a real glass has, and the composition may really crystallise or unmix.", "cell": "Number 3 of 6. One cell's values scatter about the glass's.", "atoms_in_the_cell": {"Al": 30, "Ge": 8, "O": 61}, "structure": {"method": "A learned potential's quench, last relaxed in r²SCAN+rVV10 by our DFT code.", "cubic_cell_side_angstrom": 10.25, "positions_angstrom": {"Al": [[10.04, 5.87, 9.7], [5.83, 3.17, 0.75], [3.65, 8.76, 5.86], [8.17, 3.47, 6.39], [8.53, 1.9, 1.38], [0.63, 2.55, 2.93], [6.6, 8.93, 8.93], [6.09, 4.84, 4.47], [8.3, 3.74, 9.14], [3.82, 5.5, 6.54], [8.28, 0.87, 7.16], [5.48, 2.11, 5.13], [0.68, 6.77, 2.43], [3.81, 6.32, 2.43], [2.89, 1.31, 6.99], [6.32, 5.89, 7.56], [1.74, 7.16, 7.39], [3.41, 6.0, 9.39], [5.99, 7.61, 3.67], [1.86, 4.31, 1.15], [3.0, 8.98, 2.61], [6.81, 8.48, 5.98], [5.98, 2.0, 8.14], [3.27, 3.78, 3.95], [3.14, 2.64, 9.32], [9.53, 4.94, 4.41], [2.82, 0.83, 4.3], [8.67, 8.06, 3.37], [2.93, 1.26, 1.24], [2.98, 9.38, 9.2]], "Ge": [[4.85, 8.33, 0.61], [6.02, 0.44, 2.42], [0.46, 9.7, 5.83], [8.29, 0.62, 4.33], [0.27, 9.76, 1.16], [7.08, 6.18, 0.92], [0.9, 4.05, 7.39], [9.79, 8.79, 8.73]], "O": [[7.63, 9.68, 3.03], [5.27, 8.61, 5.15], [4.7, 8.16, 2.54], [9.98, 8.26, 1.96], [3.04, 9.77, 7.32], [8.62, 2.45, 7.9], [7.49, 7.54, 4.69], [8.79, 1.8, 5.58], [7.82, 4.42, 4.73], [4.65, 5.57, 8.22], [5.58, 5.49, 6.0], [3.0, 4.73, 2.48], [4.8, 9.01, 9.14], [5.06, 3.43, 4.05], [0.79, 5.78, 0.93], [1.85, 2.62, 7.77], [0.88, 9.25, 9.8], [4.06, 0.62, 2.69], [7.67, 4.78, 7.66], [0.31, 4.22, 3.22], [9.3, 1.71, 3.01], [0.87, 8.11, 6.22], [2.23, 2.36, 3.72], [6.45, 1.16, 4.06], [1.5, 0.86, 5.69], [2.01, 5.41, 7.54], [9.77, 6.59, 3.76], [9.69, 9.58, 4.39], [3.99, 1.32, 5.53], [5.17, 6.03, 3.56], [6.81, 0.41, 8.22], [7.63, 9.98, 5.9], [6.16, 4.78, 1.36], [8.36, 5.77, 10.09], [2.64, 0.92, 9.74], [0.06, 7.12, 8.43], [8.76, 3.32, 0.53], [4.18, 2.51, 0.66], [3.01, 4.36, 5.52], [7.36, 7.13, 2.36], [5.94, 9.76, 0.95], [6.68, 7.68, 7.52], [2.3, 7.3, 2.76], [6.26, 7.37, 10.17], [2.81, 9.32, 4.38], [9.98, 4.25, 6.06], [1.51, 2.6, 1.34], [6.74, 1.89, 1.64], [10.15, 4.37, 8.82], [1.62, 0.1, 2.18], [8.28, 8.76, 9.45], [2.72, 4.37, 9.85], [3.25, 7.15, 6.31], [9.28, 0.53, 0.65], [2.62, 7.54, 8.88], [6.44, 2.59, 6.49], [4.23, 2.08, 8.03], [3.22, 9.11, 0.81], [6.47, 3.13, 9.37], [4.02, 6.58, 0.69], [9.79, 10.04, 7.42]]}}, "density": {"method": "The volume that VASP's r²SCAN+rVV10 gave after the learned potential's quench.", "known_error": "It was 4% from the measured density (root mean square) in 45 oxide glasses and dense films.", "g_per_cm3": 3.65}, "thermal_conductivity": {"method": "Calculated by the harmonic theory of Allen and Feldman, in r²SCAN+rVV10 without spin, by our plane-wave PAW DFT code. That relaxed the cell's atoms again at its volume, to 0.003 eV/Å, and found its force constants by perturbation theory, at 500 eV and Γ. They were interpolated to 4×4×4 wavevectors, with the long-ranged forces of the Born charges. A mode's diffusivity sums its couplings to the others by the heat flux, and we gave that sum's delta function a Gaussian's standard deviation of 1.5 meV, which is four spacings of the lower half of the modes. The modes have Bose–Einstein statistics, and the structure is frozen at every temperature. Anharmonicity, the long free paths of sound waves, any electrons' heat and a film's interfaces are left out.", "known_error": "It usually reads low, and it failed its check on films. For about 55 bulk oxide glasses at room temperature, it gave a median 0.8 of the measured value, and 0.65 to 1.1 for eight in ten. About a quarter of those were measured as diffusivities, which we multiplied by our own heat capacities. For 19 oxide and nitride films the median was 0.8 too, but that range was 0.5 to 1.6, and it predicted the changes between one laboratory's films no better than assuming none. In–Zn and In–Ga–Zn oxides read 0.45 to 0.75, and no oxide of Hf or Zr could be checked. Other temperatures are nearly unchecked, and the cold values can be much lower still, as Si₃N₄'s was at 100 K.", "cautions": ["Some of these results are doubtful; see the notes after them."], "at_300_k_w_per_m_k": 1.33, "along_x_y_and_z_at_300_k_w_per_m_k": [1.24, 1.36, 1.39], "by_temperature_w_per_m_k": {"100 K": 0.516, "150 K": 0.812, "200 K": 1.04, "250 K": 1.21, "300 K": 1.33, "400 K": 1.49, "500 K": 1.58, "600 K": 1.63}, "notes_on_the_results": {"cautions": ["In this cell, halving or doubling the Gaussian changes the value at 100 K by 10%."]}}, "dielectric_response": {"method": "Perturbation theory in r²SCAN+rVV10 by our DFT code, on a shifted 2×2×2 mesh, with the ions' part from the harmonic modes at Γ. One soft mode can dominate that part in a cell.", "known_error": "These weren't themselves checked against measurements. In 356 oxide cells both constants were a median 2% above those of a method in VASP, whose static constant erred by about 25% against measured oxides. That one was 1.6 to 1.8 times too high for five of nine films with much La or Zr, and only 0.4 to 0.6 of the four highest measured constants, those of Nb₂O₅, SrTa₂O₆, LaLuO₃ and a bismuth borate.", "electronic_dielectric_constant": 2.97, "static_dielectric_constant": 8.88, "mean_born_charges_e": {"Al": 2.85, "Ge": 3.46, "O": -1.86}}, "run_times": ["r²SCAN+rVV10 relaxation, perturbation theory with a field and Allen–Feldman sums in our DFT code (99 atoms): 381 s on 16 vCPUs (AMD EPYC)."]}